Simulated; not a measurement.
{"formula": "VSe2", "space_group": "R-3m", "property": "one free layer's structure and bands, and the energy to peel it off the crystal", "method": {"name": "r²SCAN+rVV10", "program": "dft", "known_error": "Layers with moments or a Hubbard U are all but untested against measurement, and in our tests of r²SCAN+rVV10 on others its exfoliation energies lay within the wide scatter of measurements for three crystals and 35% under the one measurement for a fourth, and of gapless layers only graphene has been compared, whose work function it put 0.3 eV too low."}, "notes": ["The layer's values leave out spin–orbit coupling.", "The free layer keeps the order of spins that it has within the crystal, and no other was tried.", "r²SCAN can give a metal moments that the real one lacks, so the layer's may be false, and so may the bands that it has with them.", "The shortest contact between the crystal's layers is Se–Se.", "The layer was relaxed with about 14 Å of vacuum between its images, keeping its symmetry, and wasn't tested for distortions or unstable vibrations. Its cell is converged to about 0.3% by its stress, with any steps made between relaxations in fixed cells.", "The space group and the ground state are the bulk crystal's, as are the sizes of the errors in the later notes, though their warnings about the method hold for the layer too.", "The remaining notes are on the crystal's structure and ground state.", "Without a U, r²SCAN+rVV10 can turn an insulating sulfide or selenide with moments into a metal, as r²SCAN did GaV₄S₈ in our tests, though most such metals had no gap in HSE06 either.", "r²SCAN+rVV10 can give a metal moments that are too large, or that the real one lacks, and can choose the wrong order."], "caution": "Some of these results are doubtful; see the notes after them.", "values": {"exfoliation_energy_meV_per_Å2": 21.4, "exfoliation_energy_meV_per_atom": 71, "exfoliation_energy_from_a_better_stacking_meV_per_Å2": 23.0, "layer_band_gap_eV": 0.0, "layer_states_at_fermi_level_per_eV_per_atom": 0.37, "layer_work_function_eV": 5.32, "layer_magnetic_order": "ferromagnetic", "layer_net_moment_μB_per_formula_unit": 1.06, "layer_thickness_between_outermost_nuclei_Å": 3.07, "layer_strain_when_freed_percent": 0.0, "layer_spacing_in_the_crystal_Å": 6.3, "shortest_contact_between_layers_Å": 3.77}, "structure": {"free_layer": {"layer_group_in_its_standard_setting": "p-3m1", "cell": {"a": 3.397, "b": 3.397, "gamma": 120.0}, "columns": ["element", "x", "y", "height_Å", "moment_within_its_sphere_μB"], "atoms": [["V", 0.0, 0.0, 0.0, 1.23], ["Se", 0.3333, 0.6667, -1.537, -0.13], ["Se", 0.6667, 0.3333, 1.537, -0.13]], "relaxed_in": "r²SCAN+rVV10"}, "bulk_crystal": {"cell": {"a": 3.397, "c": 18.897}, "sites": [["V", "3a", 0, 0, 0], ["Se", "6c", 0, 0, 0.252]], "relaxed_in": "r²SCAN+rVV10", "starting_structure": "a calculated one from the Alexandria database"}}, "ground_state": {"method": "r²SCAN+rVV10", "program": "dft", "energy_above_hull_meV_per_atom": 17, "magnetic_order": "ferromagnetic", "kind_of_order_is_decided_in_this_method": false}, "notes_on_the_results": {"notes": ["By an estimate from runs of rigid layers, the crystal would gain 1.6 meV/Å² by sliding its layers to another stacking.", "The remaining notes are on the crystal's structure and ground state.", "Another structure of this formula, one built by analogy with a form of TaSe₂, in space group R3m, lies 11 meV per atom below the crystal.", "Another structure of this formula, one from the Materials Project in space group P-3m1, lies 6 meV per atom below the crystal.", "The magnetic order is undecided, since the lowest states are too close to rank with confidence."]}, "run_times": {"this_property": ["r²SCAN+rVV10 single point, 6 runs (3 atoms, spin-polarised): from 10 s (256 k-points, cell with vacuum) to 95 s (2,816 k-points) on 4 vCPUs (AMD EPYC), summing to 3.9 min.", "r²SCAN+rVV10 single point (3 atoms, 2,816 k-points, spin-polarised): 24 s on 16 vCPUs (AMD EPYC).", "r²SCAN+rVV10 relaxation in a fixed cell, 2 runs (3 atoms, 256 k-points, spin-polarised, cell with vacuum, 3 steps): 7 to 8 s each on 16 vCPUs (AMD EPYC).", "r²SCAN+rVV10 single point with band energies (3 atoms, 256 k-points, bands at 168 k-points, spin-polarised, cell with vacuum): 10 s on 16 vCPUs (AMD EPYC).", "Together these used 29 vCPU-minutes."]}}